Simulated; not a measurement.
{"material": "amorphous In₈₁Ge₁₉ oxide", "nominal_atomic_percent": {"Ge": 7.32, "In": 31.21, "O": 61.46}, "how_its_cells_were_made": "The learned potential PET-MAD-S 1.6 cooled 6 melts of about 102 atoms (starting temperature 3000 to 3500 K) at 67 to 77 K/ps, with its pressure corrected to DFT's, to 45% of their starting temperature, and then to 300 K in a few ps. VASP, in r²SCAN+rVV10 without spin, then relaxed each glass's atoms and volume at 0 K. Springs kept the hot anions from pairing. So fast a quench leaves more disorder than a real glass has, and the composition may really crystallise or unmix.", "cell": "Number 5 of 6. One cell's values scatter about the glass's.", "atoms_in_the_cell": {"Ge": 7, "In": 32, "O": 62}, "structure": {"method": "A learned potential's quench, last relaxed in r²SCAN+rVV10 by our DFT code.", "cubic_cell_side_angstrom": 10.919, "positions_angstrom": {"Ge": [[7.85, 6.93, 8.69], [10.42, 7.87, 4.34], [0.03, 4.15, 10.12], [4.01, 8.51, 6.3], [9.02, 8.82, 0.56], [6.55, 9.64, 9.49], [0.33, 3.63, 5.11]], "In": [[3.08, 3.65, 6.51], [6.26, 3.1, 1.67], [1.57, 1.08, 3.12], [3.9, 0.41, 5.49], [3.88, 0.35, 0.84], [0.13, 6.2, 7.36], [0.25, 0.16, 0.14], [7.45, 5.95, 1.02], [1.81, 8.85, 2.74], [3.03, 3.43, 0.28], [5.85, 5.56, 6.04], [8.2, 2.38, 10.09], [0.56, 7.59, 10.23], [7.17, 8.78, 5.64], [5.31, 8.41, 3.02], [3.01, 9.31, 9.1], [0.26, 5.75, 2.15], [8.51, 5.33, 4.33], [1.31, 1.56, 8.22], [9.06, 0.18, 7.93], [8.51, 3.75, 7.24], [5.22, 1.47, 8.55], [9.81, 0.41, 5.05], [5.89, 4.69, 9.28], [3.84, 3.26, 3.47], [3.78, 6.31, 1.05], [6.93, 1.97, 5.11], [7.36, 10.82, 2.28], [3.12, 6.21, 8.63], [2.79, 6.25, 4.71], [1.02, 9.29, 6.56], [9.43, 2.73, 2.34]], "O": [[7.78, 4.42, 2.54], [4.68, 1.99, 10.64], [2.12, 5.67, 6.85], [10.42, 7.76, 6.08], [1.29, 8.08, 8.29], [1.28, 2.92, 10.0], [7.12, 9.18, 3.6], [2.44, 8.17, 5.53], [6.85, 2.9, 8.54], [10.19, 4.32, 0.78], [9.32, 7.0, 3.32], [0.81, 5.59, 9.42], [9.56, 6.98, 8.69], [10.2, 9.33, 10.23], [7.45, 6.78, 5.43], [10.25, 4.25, 3.57], [9.88, 1.15, 9.58], [4.88, 10.2, 9.67], [0.13, 0.18, 6.98], [2.66, 10.44, 3.95], [7.27, 4.01, 5.47], [5.66, 2.07, 3.41], [0.95, 6.97, 3.81], [8.37, 1.22, 3.71], [6.72, 6.62, 9.99], [9.26, 10.03, 1.76], [4.54, 4.27, 1.78], [7.16, 8.55, 8.17], [4.26, 7.88, 7.93], [3.42, 7.51, 2.83], [2.92, 2.08, 4.91], [4.76, 7.21, 5.25], [3.05, 10.1, 7.05], [9.09, 7.09, 0.56], [0.61, 7.72, 1.36], [3.99, 5.05, 10.17], [1.99, 10.38, 1.3], [7.35, 5.51, 7.75], [8.72, 1.8, 6.51], [0.97, 3.11, 6.78], [1.78, 4.37, 4.4], [0.11, 1.97, 4.41], [0.04, 1.49, 1.71], [5.22, 9.64, 5.63], [4.27, 4.64, 4.96], [7.07, 4.09, 10.91], [7.33, 9.27, 0.08], [2.03, 5.08, 1.27], [4.62, 4.86, 7.61], [5.74, 6.89, 1.68], [5.31, 10.29, 1.92], [9.54, 3.81, 9.1], [10.03, 4.78, 6.04], [3.32, 2.12, 7.93], [2.97, 2.03, 1.9], [8.64, 10.03, 6.2], [7.18, 0.28, 8.95], [10.92, 9.57, 4.18], [1.84, 0.07, 9.62], [5.52, 1.35, 6.44], [2.86, 7.59, 10.38], [7.82, 1.72, 1.12]]}}, "density": {"method": "The volume that VASP's r²SCAN+rVV10 gave after the learned potential's quench.", "known_error": "It was 4% from the measured density (root mean square) in 45 oxide glasses and dense films.", "g_per_cm3": 6.6}, "thermal_conductivity": {"method": "Calculated by the harmonic theory of Allen and Feldman, in r²SCAN+rVV10 without spin, by our plane-wave PAW DFT code. That relaxed the cell's atoms again at its volume, to 0.003 eV/Å, and found its force constants by perturbation theory, at 500 eV and Γ. They were interpolated to 4×4×4 wavevectors, with the long-ranged forces of the Born charges. A mode's diffusivity sums its couplings to the others by the heat flux, and we gave that sum's delta function a Gaussian's standard deviation of 0.99 meV, which is four spacings of the lower half of the modes. The modes have Bose–Einstein statistics, and the structure is frozen at every temperature. Anharmonicity, the long free paths of sound waves, any electrons' heat and a film's interfaces are left out.", "known_error": "It usually reads low, and it failed its check on films. For about 55 bulk oxide glasses at room temperature, it gave a median 0.8 of the measured value, and 0.65 to 1.1 for eight in ten. About a quarter of those were measured as diffusivities, which we multiplied by our own heat capacities. For 19 oxide and nitride films the median was 0.8 too, but that range was 0.5 to 1.6, and it predicted the changes between one laboratory's films no better than assuming none. In–Zn and In–Ga–Zn oxides read 0.45 to 0.75, and no oxide of Hf or Zr could be checked. Other temperatures are nearly unchecked, and the cold values can be much lower still, as Si₃N₄'s was at 100 K.", "at_300_k_w_per_m_k": 0.791, "along_x_y_and_z_at_300_k_w_per_m_k": [0.766, 0.808, 0.799], "by_temperature_w_per_m_k": {"100 K": 0.452, "150 K": 0.589, "200 K": 0.683, "250 K": 0.747, "300 K": 0.791, "400 K": 0.844, "500 K": 0.872, "600 K": 0.889}}, "dielectric_response": {"method": "Perturbation theory in r²SCAN+rVV10 by our DFT code, on a shifted 2×2×2 mesh, with the ions' part from the harmonic modes at Γ. One soft mode can dominate that part in a cell.", "known_error": "These weren't themselves checked against measurements. In 356 oxide cells both constants were a median 2% above those of a method in VASP, whose static constant erred by about 25% against measured oxides. That one was 1.6 to 1.8 times too high for five of nine films with much La or Zr, and only 0.4 to 0.6 of the four highest measured constants, those of Nb₂O₅, SrTa₂O₆, LaLuO₃ and a bismuth borate.", "electronic_dielectric_constant": 4.33, "static_dielectric_constant": 17.0, "mean_born_charges_e": {"Ge": 3.42, "In": 3.31, "O": -2.1}}, "run_times": ["r²SCAN+rVV10 relaxation, perturbation theory with a field and Allen–Feldman sums in our DFT code (101 atoms): 703 s on 16 vCPUs (AMD EPYC)."]}